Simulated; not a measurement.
{"formula": "SrMgAu4Zn2", "space_group": "R-3m", "property": "Bader charges", "method": {"name": "r²SCAN, with Bader's analysis of the density", "program": "our DFT code", "known_error": "In our tests on over 100 crystals, our DFT code's and VASP's mean charges of an element differed by 0.01 e in the median, and by about 0.3 e at most, in perchlorates, where our DFT code's match a calculation with all the electrons."}, "notes": ["Sites are numbered by element in the order of the structure's list, and are given only where an element's atoms differ by 0.05 e or more.", "A Bader charge is not an oxidation state: in a salt it's usually smaller, and in an alloy it also counts how the atoms share the space.", "Our own script averages the atoms' charges, and gives any maximum of the density on a bond between two like atoms of a non-metal or metalloid to those atoms.", "Electrons between the atoms, as in an electride, count as an atom's unless the density has a maximum there.", "The values leave out spin–orbit coupling."], "values": {"mean_charges_e": {"Sr": 1.44, "Mg": 1.63, "Au": -1.0, "Zn": 0.46}, "charges_of_unlike_sites_e": {"Au1": -0.94, "Au2": -1.06}, "mean_basin_volumes_Å3": {"Sr": 19.2, "Mg": 5.4, "Au": 26.5, "Zn": 14.3}}, "structure": {"cell": {"a": 4.485, "c": 27.445}, "sites": [["Sr", "3a", 0, 0, 0], ["Mg", "3b", 0, 0, 0.5], ["Au", "6c", 0, 0, 0.1293], ["Au", "6c", 0, 0, 0.4034], ["Zn", "6c", 0, 0, 0.2376]], "relaxed_in": "r²SCAN", "starting_structure": "a calculated one from the Alexandria database"}, "ground_state": {"method": "r²SCAN", "program": "our DFT code", "energy_above_hull_meV_per_atom": 89, "magnetic_order": "none"}, "run_times": {"this_property": ["Our DFT code, r²SCAN single point with Bader charges (8 atoms, 722 k-points): 32 s on 4 vCPUs (Intel Xeon)."]}}